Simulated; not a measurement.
{"formula": "Ba3ZnSb2O9", "space_group": "P6_3/mmc", "property": "electric field gradients and quadrupole couplings", "method": {"name": "r²SCAN", "program": "dft", "known_error": "In our tests on 74 crystals, 83 quadrupole couplings of various elements lay typically 10% from the measured ones, and within 25% four times in five, though small ones can be far off."}, "notes": ["The gradients are for atoms at rest. Vzz is the tensor's principal value of largest size. A coupling is the size of eQVzz/h, for the isotope's tabulated quadrupole moment Q (Stone, IAEA, INDC(NDS)-0833, 2021). A site's number counts its element's sites in the structure's order.", "Spin–orbit coupling is left out, which can move the gradients at and beside Sb. In our tests it moved some heavy elements' by next to nothing, and Bi's in Bi₂Se₃ by over half.", "The remaining notes are on the crystal's structure and ground state.", "The gap in r²SCAN is typically 20 to 30% too narrow, by our tests."], "values": {"sites": {"Ba1": {"Vzz_1e21_V_per_m2": -0.96, "asymmetry": 0.0, "isotope": "137Ba", "quadrupole_coupling_size_MHz": 5.47, "highest_NQR_line_MHz": 2.73}, "Ba2": {"Vzz_1e21_V_per_m2": 5.35, "asymmetry": 0.0, "isotope": "137Ba", "quadrupole_coupling_size_MHz": 30.5, "highest_NQR_line_MHz": 15.3}, "Zn": {"Vzz_1e21_V_per_m2": 0.22, "asymmetry": 0.0, "isotope": "67Zn", "quadrupole_coupling_size_MHz": 0.654, "highest_NQR_line_MHz": 0.196}, "Sb": {"Vzz_1e21_V_per_m2": 1.76, "asymmetry": 0.0, "Vzz_axis": "along c", "isotope": "121Sb", "quadrupole_coupling_size_MHz": 23.1, "highest_NQR_line_MHz": 6.92}, "O1": {"Vzz_1e21_V_per_m2": -7.59, "asymmetry": 0.58, "isotope": "17O", "quadrupole_coupling_size_MHz": 4.7, "highest_NQR_line_MHz": 1.33}, "O2": {"Vzz_1e21_V_per_m2": 10.4, "asymmetry": 0.01, "isotope": "17O", "quadrupole_coupling_size_MHz": 6.44, "highest_NQR_line_MHz": 1.93}}}, "structure": {"cell": {"a": 5.865, "c": 14.493}, "sites": [["Ba", "2b", 0, 0, 0.25], ["Ba", "4f", "1/3", "2/3", 0.088], ["Zn", "2a", 0, 0, 0], ["Sb", "4f", "1/3", "2/3", 0.6516], ["O", "6h", 0.5185, 0.037, 0.25], ["O", "12k", 0.1693, 0.3386, 0.5841]], "relaxed_in": "r²SCAN", "starting_structure": "a measured one from the Crystallography Open Database"}, "ground_state": {"method": "r²SCAN", "program": "dft", "energy_above_hull_meV_per_atom": 0, "magnetic_order": "none"}, "notes_on_the_results": {"notes": ["By Löwdin's projections, Sb's p orbital along the axis of Vzz holds 0.61 electrons, and the two across it 0.61 each on average. These counts move charge from anions to cations, so they compare only between sites with like neighbours, and to about 0.03 electron. In our tests an imbalance of under 0.2 electron followed the gradient poorly."]}, "run_times": {"this_property": ["r²SCAN single point with electric field gradients (30 atoms, 147 k-points): 8 s on 16 vCPUs (AMD EPYC).", "r²SCAN single point (30 atoms, 147 k-points): 13 s on 16 vCPUs (AMD EPYC).", "Together these used 5.6 vCPU-minutes."]}}